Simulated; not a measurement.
{"material": "amorphous Sn₄₇Ga₂₂In₂₂W₉ oxide", "nominal_atomic_percent": {"Ga": 7.67, "In": 7.67, "O": 65.16, "Sn": 16.38, "W": 3.14}, "how_its_cells_were_made": "The learned potential PET-MAD-S 1.6 cooled 6 melts of about 102 atoms (starting temperature 3200 to 3900 K) at 69 to 85 K/ps, with its pressure corrected to DFT's, to 45% of their starting temperature, and then to 300 K in a few ps. VASP, in r²SCAN+rVV10 without spin, then relaxed each glass's atoms and volume at 0 K. Springs kept the hot anions from pairing. So fast a quench leaves more disorder than a real glass has, and the composition may really crystallise or unmix.", "cell": "Number 4 of 6. One cell's values scatter about the glass's.", "atoms_in_the_cell": {"Ga": 8, "In": 8, "O": 67, "Sn": 17, "W": 3}, "structure": {"method": "A learned potential's quench, last relaxed in r²SCAN+rVV10 by our DFT code.", "cubic_cell_side_angstrom": 10.881, "positions_angstrom": {"Ga": [[1.16, 3.48, 4.92], [2.5, 8.97, 3.08], [6.06, 5.69, 2.55], [7.91, 4.2, 5.06], [6.96, 0.96, 4.83], [10.85, 10.26, 4.81], [0.73, 6.98, 4.84], [6.78, 7.82, 0.96]], "In": [[3.14, 4.84, 2.2], [8.94, 1.79, 7.43], [2.16, 9.48, 10.87], [8.25, 9.87, 9.96], [10.0, 2.35, 10.57], [3.32, 7.28, 6.18], [0.4, 8.87, 7.97], [10.27, 8.1, 1.02]], "O": [[8.52, 6.17, 6.04], [5.61, 7.52, 10.3], [1.42, 10.37, 9.04], [7.93, 2.49, 4.31], [1.27, 7.47, 6.71], [9.55, 6.21, 8.72], [3.74, 9.28, 1.68], [2.88, 2.7, 4.64], [2.38, 7.4, 4.13], [7.59, 5.55, 3.74], [1.64, 10.48, 3.99], [10.71, 1.8, 1.62], [10.77, 2.16, 4.44], [6.77, 5.38, 8.91], [9.6, 0.07, 3.63], [1.68, 6.03, 1.18], [3.19, 0.61, 6.66], [9.61, 10.08, 0.66], [1.43, 4.28, 3.23], [2.99, 5.23, 9.51], [7.63, 8.62, 5.06], [4.11, 1.11, 2.9], [6.56, 10.54, 3.43], [3.97, 9.39, 9.85], [4.8, 4.65, 3.52], [6.01, 10.5, 6.12], [3.13, 5.15, 6.12], [2.46, 2.37, 9.13], [6.43, 10.01, 8.75], [10.48, 6.54, 3.24], [5.47, 1.54, 0.6], [1.16, 8.92, 1.72], [8.29, 1.09, 9.94], [10.58, 1.78, 8.63], [6.89, 2.07, 7.85], [10.02, 6.11, 0.5], [5.34, 1.86, 5.26], [8.42, 0.39, 6.01], [5.95, 7.62, 2.71], [0.88, 7.83, 9.9], [4.3, 3.18, 7.26], [4.83, 1.16, 9.19], [8.56, 8.27, 2.44], [1.32, 2.86, 6.74], [6.7, 9.78, 0.91], [2.9, 0.62, 0.34], [4.69, 6.68, 8.14], [0.32, 5.2, 5.46], [6.89, 7.96, 7.71], [9.43, 3.88, 2.68], [9.06, 3.66, 6.53], [5.32, 7.09, 5.47], [8.25, 7.86, 10.59], [0.37, 3.97, 0.14], [9.25, 9.5, 8.13], [5.12, 3.55, 10.04], [3.1, 3.23, 0.85], [8.15, 1.37, 2.01], [3.95, 9.56, 4.42], [4.13, 8.92, 7.3], [6.3, 4.47, 6.0], [0.37, 10.66, 6.55], [10.33, 8.42, 4.96], [8.29, 3.66, 10.31], [0.81, 4.91, 8.32], [4.67, 5.67, 1.14], [7.18, 5.92, 1.01]], "Sn": [[6.71, 2.31, 9.89], [2.58, 4.09, 7.82], [5.06, 10.79, 1.72], [6.47, 6.19, 7.0], [8.31, 10.27, 2.22], [7.7, 9.58, 6.87], [5.08, 1.25, 7.24], [8.77, 7.19, 4.16], [1.42, 1.05, 7.75], [4.49, 3.8, 5.3], [10.1, 5.26, 7.11], [4.96, 5.58, 10.02], [1.03, 5.78, 10.14], [8.32, 5.75, 10.22], [3.27, 0.68, 4.6], [0.06, 4.99, 1.96], [5.73, 8.75, 4.39]], "W": [[3.67, 2.06, 10.56], [5.13, 8.64, 8.76], [9.6, 2.09, 3.0]]}}, "density": {"method": "The volume that VASP's r²SCAN+rVV10 gave after the learned potential's quench.", "known_error": "It was 4% from the measured density (root mean square) in 45 oxide glasses and dense films.", "g_per_cm3": 6.6}, "thermal_conductivity": {"method": "Calculated by the harmonic theory of Allen and Feldman, in r²SCAN+rVV10 without spin, by our plane-wave PAW DFT code. That relaxed the cell's atoms again at its volume, to 0.003 eV/Å, and found its force constants by perturbation theory, at 500 eV and Γ. They were interpolated to 4×4×4 wavevectors, with the long-ranged forces of the Born charges. A mode's diffusivity sums its couplings to the others by the heat flux, and we gave that sum's delta function a Gaussian's standard deviation of 1.1 meV, which is four spacings of the lower half of the modes. The modes have Bose–Einstein statistics, and the structure is frozen at every temperature. Anharmonicity, the long free paths of sound waves, any electrons' heat and a film's interfaces are left out.", "known_error": "It usually reads low, and it failed its check on films. For about 55 bulk oxide glasses at room temperature, it gave a median 0.8 of the measured value, and 0.65 to 1.1 for eight in ten. About a quarter of those were measured as diffusivities, which we multiplied by our own heat capacities. For 19 oxide and nitride films the median was 0.8 too, but that range was 0.5 to 1.6, and it predicted the changes between one laboratory's films no better than assuming none. In–Zn and In–Ga–Zn oxides read 0.45 to 0.75, and no oxide of Hf or Zr could be checked. Other temperatures are nearly unchecked, and the cold values can be much lower still, as Si₃N₄'s was at 100 K.", "at_300_k_w_per_m_k": 0.786, "along_x_y_and_z_at_300_k_w_per_m_k": [0.774, 0.753, 0.832], "by_temperature_w_per_m_k": {"100 K": 0.417, "150 K": 0.561, "200 K": 0.663, "250 K": 0.735, "300 K": 0.786, "400 K": 0.85, "500 K": 0.885, "600 K": 0.906}}, "dielectric_response": {"method": "Perturbation theory in r²SCAN+rVV10 by our DFT code, on a shifted 2×2×2 mesh, with the ions' part from the harmonic modes at Γ. One soft mode can dominate that part in a cell.", "known_error": "These weren't themselves checked against measurements. In 356 oxide cells both constants were a median 2% above those of a method in VASP, whose static constant erred by about 25% against measured oxides. That one was 1.6 to 1.8 times too high for five of nine films with much La or Zr, and only 0.4 to 0.6 of the four highest measured constants, those of Nb₂O₅, SrTa₂O₆, LaLuO₃ and a bismuth borate.", "electronic_dielectric_constant": 4.22, "static_dielectric_constant": 15.5, "mean_born_charges_e": {"Ga": 3.22, "In": 3.43, "O": -2.09, "Sn": 4.12, "W": 5.68}}, "run_times": ["r²SCAN+rVV10 relaxation, perturbation theory with a field and Allen–Feldman sums in our DFT code (103 atoms): 651 s on 16 vCPUs (AMD EPYC)."]}